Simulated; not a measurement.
{"property": "migration barrier of a dopant or an impurity", "host": "HfO2", "host_structure": "polar orthorhombic", "guest": "Ar", "defect": "interstitial Ar", "charge": 0, "unpaired_electrons": 0, "choice_of_charge": "Only this charge was tried. It needn't be the stable one at a given Fermi level.", "definition": "The highest point of the lowest path that was found on which the guest can travel without end in at least one direction, counted from the defect's lowest form (a form is a relaxed local minimum), at a fixed charge and spin. As for diffusion in equilibrium, the path needn't pass through that form, though a guest that starts there has to get out of it first. The guest may take a host atom's site while that atom stays beside it (within 3.3 Å for the lowest form, unless the path has a lower one, and about 4.7 Å on the way, or 0.3 Å more in the larger cell). It leaves out the energy to form the defect, and any trapping at others.", "method": "Plane-wave PAW DFT in our DFT code, on the host's r²SCAN lattice, with the supercell fixed and all atoms free. Forms were relaxed from many starts and joined by climbing-image elastic bands, in r²SCAN at 420 eV, in 96 sites with one mean-value k-point. The search then went on from its low forms and hops in 288 sites with the Γ point. In all it took 204 relaxations and 179 bands in r²SCAN. r²SCAN's barrier is from single points on the deciding structures, at 520 eV with one mean-value k-point. HSE06's adds to each of those the change from r²SCAN to HSE06 in the 96-site cell, where both relaxed the forms and the bands. HSE06 had no search of its own. The barrier has no spin polarisation. Single points at 420 eV, with the searches' k-points, then tested the lowest form and the highest saddle against r²SCAN's triplet and, if that lay under 2.5 eV above, against a start with opposite spins. Warnings about magnetism can come from those. There is no zero-point, thermal, spin–orbit or added dispersion term.", "known_errors": "Against measured barriers of interstitials, r²SCAN missed 13 in covalent semiconductors, mostly silicon, by 0.11 eV on average (at worst 0.75 too low); 5 of H, Li and He in TiO₂, SnO₂ and In₂O₃ by 0.42 eV on average (at worst 1.15 too low); and 10 loosely measured ones, most in nitrides, by 0.43 eV on average (at worst 1.15 too low). HSE06 did about as well. None was of a halogen or in HfO₂, ZrO₂ or Al₂O₃, and a measured barrier can include trapping or be along a harder direction. The search can miss a lower form or path. A second one, with other random starts and twice the effort, moved 3 of 97 barriers by over 0.1 eV. VASP, on the same structures, came within 0.02 eV of 18 r²SCAN barriers of closed-shell defects in hosts with a gap, on average, and 0.11 at worst.", "migration_barrier_eV": {"r2SCAN": 1.58, "HSE06": 1.58}, "r2SCAN_barrier_is_for_travel": "along [1 0 0]", "directions": {"about": "These are r²SCAN's as relaxed, and those by extent count from form A. Directions and planes are in the conventional cell, and stand for their equivalents, which together may span more dimensions than one path does. All but the lowest had a lighter search, and so are upper bounds.", "r2SCAN_barriers_by_extent_of_travel_eV": {"along [1 0 0]": 1.58, "within the (0 1 0) plane": 2.32, "in all three dimensions": 3.01}}, "path": {"about": "Structures and energies here are r²SCAN's as relaxed, before the final single points, and energies count from form A. A letter stands for all of a form's copies by symmetry, and a hop may be taken either way. Up to five of the lowest forms are listed, with those on the path. Other atoms than those named may lie well off their sites.", "forms": {"A": {"r2SCAN_energy_eV": 0.0, "is": "Ar between the sites. Nearest to the guest are 4 O at 2.40 to 2.45 Å, 3 Hf at 2.42 to 2.57 Å and 4 O at 2.73 to 2.81 Å."}, "B": {"r2SCAN_energy_eV": 0.45, "is": "Ar 0.8 Å from a site of O, with a displaced O atom 2.4 Å from it. Nearest to the guest are 9 O at 2.42 to 2.97 Å, 2 Hf at 2.44 to 2.49 Å and 2 Hf at 2.77 to 2.83 Å."}, "C": {"r2SCAN_energy_eV": 0.75, "is": "Ar 0.6 Å from a site of O, with a displaced O atom 2.4 Å from it. Nearest to the guest are 8 O at 2.41 to 3.00 Å, 2 Hf at 2.48 to 2.50 Å, 1 Hf at 2.72 Å and at least 1 Hf at 2.94 Å."}, "D": {"r2SCAN_energy_eV": 0.77, "is": "Ar 0.7 Å from a site of O, with a displaced O atom 2.5 Å from it. Nearest to the guest are 4 Hf at 2.45 to 2.84 Å and at least 8 O at 2.49 to 2.77 Å."}, "E": {"r2SCAN_energy_eV": 0.83, "is": "Ar between the sites. Nearest to the guest are 7 O at 2.36 to 2.68 Å, 3 Hf at 2.47 to 2.67 Å and at least 2 Hf at 2.88 to 2.91 Å."}}, "hops": [{"hop": 1, "between": ["A", "A"], "largest_moves": "Ar by 2.9 Å, O by 1.2 Å and O by 1.2 Å", "r2SCAN_energies_along_it_eV": [0.0, 0.42, 1.2, 1.58, 1.2, 0.83, 0.46, 0.33, 0.12, 0.0], "is_the_highest": true}], "a_sequence_of_hops_that_repeats": [1], "at_the_highest_saddle": "Nearest to the guest are 6 O at 2.39 to 2.66 Å, 3 Hf at 2.47 to 2.59 Å and 1 Hf at 2.88 Å."}, "r2SCAN_as_relaxed_by_sites_in_the_supercell_eV": {"96": 1.83, "288": 1.58, "96, for the larger cell's form and saddle": 1.83}, "structures": {"about": "The cells are the host's r²SCAN ones. The atoms are those within 4.5 Å of the guest, in Å from it, as r²SCAN relaxed them. The saddle needn't lie beside the lowest form.", "space_group": "Pca2_1 (29)", "conventional_cell_ang": [[5.246, 0.0, 0.0], [0.0, 5.03, 0.0], [0.0, 0.0, 5.059]], "supercell_ang": [[10.493, 0.0, 10.118], [10.493, 0.0, -10.118], [0.0, 15.091, -10.118]], "lowest_form": ["Ar 0.00 0.00 0.00", "O -1.14 -2.11 0.17", "Hf 1.03 -0.61 2.10", "O -1.31 1.03 -1.75", "O 0.12 1.25 2.10", "O 1.48 0.49 -1.89", "Hf 0.52 2.18 -1.18", "Hf -2.27 -0.76 -0.96", "O 2.54 0.31 0.95", "O 1.78 -2.06 0.47", "O -2.59 0.28 0.94", "O -0.58 -1.67 -2.19", "O -0.76 3.12 0.30", "Hf 0.42 -3.09 -0.84", "Hf -1.85 1.97 1.78", "Hf 3.07 -0.72 -0.88", "O -0.57 -1.67 2.84", "O 1.83 2.91 0.27", "O 2.01 -2.04 -2.12", "Hf 0.80 -0.70 -3.48", "Hf -1.90 -3.13 1.68", "O -3.57 -2.00 0.35", "O 1.40 0.17 3.92", "O -0.61 3.45 -2.27", "O -0.08 -4.12 0.96", "O 2.16 -2.05 3.03", "O -1.53 1.13 3.83", "O -3.95 0.28 -1.64", "Hf 3.44 2.01 1.60", "O -0.09 0.99 -4.21", "O 2.05 3.06 -2.26", "O 3.96 0.97 -1.60", "Hf -1.85 1.97 -3.50", "O -3.23 -2.12 -2.19"], "highest_saddle": ["Ar 0.00 0.00 0.00", "O 0.89 0.60 2.13", "O -0.53 -0.26 -2.34", "Hf 1.54 1.61 -1.06", "Hf -1.43 -1.70 -1.15", "O -0.13 -2.49 0.29", "O -1.88 -0.45 1.62", "Hf -1.07 1.36 1.92", "O 0.13 2.61 0.35", "O 2.08 -0.23 -1.63", "Hf 1.68 -1.30 1.94", "O 3.24 -0.31 0.95", "O -2.56 2.21 0.41", "O 0.23 -2.58 -2.20", "O 0.21 2.57 -2.23", "O -3.08 -0.46 -1.57", "O 2.72 2.33 0.36", "O 0.14 -2.32 2.90", "O 2.57 -2.69 0.44", "O -2.69 -2.68 0.33", "Hf 1.41 -1.27 -3.37", "O -2.37 2.20 -2.15", "Hf -1.06 1.25 -3.57", "Hf -1.36 3.59 -0.87", "Hf 1.25 -3.77 -0.82", "O -0.77 0.54 3.96", "O 0.09 2.86 2.95", "Hf 3.82 -1.36 -0.86", "Hf -1.09 -3.72 1.65", "Hf -3.98 1.27 -0.89", "Hf -3.70 -1.39 1.71", "Hf 1.58 3.65 1.67", "O 2.78 -2.67 -2.10", "O 2.92 2.42 -2.24", "O 0.71 0.35 -4.35", "O 2.12 -0.55 3.85", "O -2.50 -2.91 -2.28"]}, "warnings_in_any_run_including_those_set_aside": {"cutoff_below_recommended": "The cutoff of 420 eV is below the recommended 510 eV.", "changed_orbitals": "An atom's p, d or f electrons moved to other orbitals or atoms between two SCF runs.", "barrier_in_doubt": "The path is highest at an end point, so it has no barrier, to the accuracy of force_tolerance.", "neb_end_point": "The first end point is at least 0.821 eV higher than another geometry on the same side of the energy maximum, so the barrier from this end point is underestimated.", "lost_moment": "An atom or the cell lost its initial magnetic moment."}, "run_times": ["a first look at one charge, with several r²SCAN relaxations side by side, in our DFT code (97 atoms): 580 s on 16 vCPUs (AMD EPYC).", "a stretch of the search, which is many r²SCAN relaxations and elastic bands, in our DFT code, 10 runs (97 to 289 atoms): 1,301 to 7,268 s each on 16 vCPUs (AMD EPYC).", "r²SCAN single point, in our DFT code, 2 runs (97 atoms): 30 to 50 s each on 16 vCPUs (AMD EPYC).", "r²SCAN single point, at the higher cutoff and on the finer mesh, in our DFT code, 2 runs (289 atoms): 183 to 188 s each on 16 vCPUs (AMD EPYC).", "relaxations in r²SCAN and then in HSE06, in our DFT code (97 atoms): 156 s on 16 vCPUs (AMD EPYC).", "elastic bands in r²SCAN and then in HSE06, with their ends' relaxations, in our DFT code (97 atoms): 1,061 s on 16 vCPUs (AMD EPYC).", "HSE06 single point, in our DFT code (97 atoms): 150 s on 16 vCPUs (AMD EPYC).", "r²SCAN single points that test a closed shell against spin-polarised states, in our DFT code, 3 runs (97 to 289 atoms): 97 to 495 s each on 16 vCPUs (AMD EPYC)."]}